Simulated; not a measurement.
{"formula": "LaIrCuSi2", "space_group": "I-4m2", "property": "Mössbauer parameters", "of": {"nucleus": "193Ir"}, "method": {"name": "r²SCAN", "program": "dft", "known_error": "These runs use's own PAW data, which differ from the ground state's."}, "notes": ["Spin–orbit coupling is left out, which can move the gradients at and beside Ir. In our tests it moved some heavy elements' by next to nothing, and Bi's in Bi₂Se₃ by over half."], "values": {"sites": {"Ir": {"isomer_shift_mm_per_s": 0.41, "quadrupole_splitting_mm_per_s": -2.67, "Vzz_1e21_V_per_m2": -17.3, "asymmetry": 0, "Vzz_axis": "along c"}}}, "structure": {"cell": {"a": 4.151, "c": 10.111}, "sites": [["La", "2a", 0, 0, 0], ["Ir", "2c", 0, 0.5, 0.25], ["Cu", "2d", 0, 0.5, 0.75], ["Si", "4e", 0, 0, 0.3735]], "relaxed_in": "r²SCAN", "starting_structure": "a calculated one from the Open Quantum Materials Database"}, "ground_state": {"method": "r²SCAN", "program": "dft", "energy_above_hull_meV_per_atom": 91, "magnetic_order": "none"}, "notes_on_the_results": {"notes": ["The parameters are for atoms at rest. Velocities are for the γ ray of 73 keV. The splitting has the sign of eQVzz, for the ground level's tabulated quadrupole moment Q of +751 mb (Stone, IAEA, INDC(NDS)-0833, 2021).", "By Löwdin's projections in the DFT code, Ir's d orbitals hold 8.13 electrons, and dxy + dx²−y² − (dxz + dyz)/2 − dz² is −0.09, with z along the axis of Vzz. These counts move charge from anions to cations, so they compare only between sites with like neighbours, and to about 0.03 electron. A positive imbalance makes Vzz more positive, but uneven p orbitals, which aren't counted, often outweigh it.", "The isomer shift is against Ir metal, from the density at the nucleus by a straight line that is fitted to the measured shifts of 7 sites. So few sites make the known error itself unsure, and five of them are complex ions, which we calculated in salts of our own choice."]}, "run_times": {"this_property": ["r²SCAN single point with electric field gradients (5 atoms, 4,608 k-points): 24 s on 4 vCPUs (Intel Xeon).", "r²SCAN single point with electric field gradients on a coarser k-mesh as a check (5 atoms, 2,025 k-points): 19 s on 4 vCPUs (Intel Xeon).", "r²SCAN single point (5 atoms, 972 k-points): 13 s on 4 vCPUs (Intel Xeon).", "Together these used 3.7 vCPU-minutes."]}}